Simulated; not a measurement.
{"material": "amorphous SiO₂/largely crystalline HfO₂ with an oxide layer of 50% In and 50% Zr", "family": "dipole layers between amorphous silica and largely crystalline hafnia", "design": {"dopant": "Zr", "codopant": "In", "share": 50}, "added_cations_1e14_per_cm2": {"In": 3.63, "Zr": 3.63}, "method": "Learned potentials made this structure. NEP89 quenched the two films, and PET-MAD relaxed them, and then, with every mass set to 25 u, melted the middle of the stack at 5000 K, held it at 3200 K for 4.5 ps, cooled it to 1400 K in 9 ps and then to 100 K, and relaxed it. r²SCAN at 500 eV (PAW, Γ point, dipole correction) then relaxed it for up to 12 steps, towards 0.12 eV/Å. Atoms tagged 0 stayed where the potentials put them, and those tagged 2 moved as one body. The undoped stacks' and crystalline oxides' values were calculated beforehand in the DFT code, with the same PAW files. A threshold shift is the vacuum step of a blank, which is the same stack with a layer of HfO₂, less this stack's.", "check_against_measurements": "This method missed its check: for six elements, differences between mean shifts were 0.32 V off, where 0.25 was allowed and predicting no change gives 0.44. That supports a large change's direction, and not its size. The other quantities are unchecked. No measured shift was compared for In. No measured shift was compared for Zr.", "limits": "There is no silicon channel, gate metal or fixed charge, and the layer was put at the interface by hand. The potentials have no explicit long-range electrostatics. PET-MAD's energies favour large dipoles more than r²SCAN's do, so it probably exaggerates differences between layers. The slab's free faces can set its gap. The melt's height is fixed by an assumed volume for each oxide, which the added thickness mostly repeats.", "note": "This is one small glass. Its step scatters from glass to glass by 0.6 to 1.2 V, depending on the layer, so only the mean of many is a prediction. A state's shares are as the DFT code divides it among the atoms, and another division would give other shares.", "zero_of_the_shifts": "The blank only adds HfO₂ to HfO₂, which should shift nothing, yet its vacuum step lies 0.26 ± 0.05 V from that of the stack with no layer, for an unknown cause. So the zero of these shifts is unsure by about that much, and those from the blank were mostly more negative than the measured ones. This layer's mean shift is negative from the blank and positive from the stack with no layer, so the calculation doesn't show which way it moves a threshold.", "threshold_shift_of_all_cells_V": {"mean": -0.121, "standard_error": 0.066, "cells": 128, "mean_from_the_stack_with_no_layer": 0.144}, "r2SCAN": {"vacuum_step_hafnia_less_silica_eV": -0.252, "slab_gap_eV": 2.635, "highest_filled_state_shares": {"O": 0.95, "Si": 0.0, "Hf": 0.05, "Zr": 0.0, "In": 0.0}, "lowest_empty_state_shares": {"O": 0.57, "Si": 0.04, "Hf": 0.03, "Zr": 0.05, "In": 0.31}, "threshold_shift_V": -1.374, "largest_force_left_eV_per_angstrom": 0.063, "dopants": {"In": {"effective_coordination_number": 4.24, "oxygen_bond_angstrom": 2.101, "share_of_its_oxygens_on_Si": 0.47, "share_of_its_oxygens_on_Hf": 0.33}, "Zr": {"effective_coordination_number": 5.03, "oxygen_bond_angstrom": 2.087, "share_of_its_oxygens_on_Si": 0.45, "share_of_its_oxygens_on_Hf": 0.45}}, "Si_O_Si_bridges": 41, "oxygens_on_one_Si": 14, "O_O_bonds": 0}, "structure_from_the_learned_potentials": {"cell_angstrom": [10.5, 10.5, 29.0], "elements": "O Si O O O O O O O O O O O Si Si Si O O Si Si O O O O Si Si O Si Si O Si O Si O O O O Si O Si Si O O O Si O O O O O Si O O O O O O O Si O Si O Si O O Si Si Si Si O O O O Hf O O O Hf O O O Hf O O Hf O O Hf Hf O O Hf O O O O Hf O O O O Hf Hf O Hf O Hf Hf O Hf O O O Hf O O Hf O O Hf O O O Hf Hf O Hf O O O O Hf Hf O O Hf O O O O O Hf O O O O O O Zr In Zr O O O In In O Zr O O Zr In O O O O", "tags": "1001100011101111001100100000111001101100011111010110100111100001110011001211212221112211222111111221212222212112122211212211211122122112211122211111111111111111111111", "positions_angstrom": [[7.79, 9.304, 12.15], [8.002, 7.991, 6.031], [7.133, 3.147, 7.402], [7.803, 6.62, 9.376], [0.547, 4.907, 9.762], [8.863, 3.274, 5.494], [6.727, 7.056, 5.644], [1.797, 2.548, 8.481], [10.016, 4.337, 12.257], [1.789, 3.28, 13.117], [2.856, 4.625, 10.92], [3.029, 1.208, 6.567], [6.204, 0.754, 12.604], [6.206, 9.652, 12.019], [7.174, 2.039, 13.234], [1.683, 8.111, 16.662], [7.755, 9.486, 5.369], [6.931, 1.698, 5.145], [2.964, 4.289, 12.529], [1.229, 7.988, 11.929], [6.109, 5.636, 7.777], [7.339, 0.576, 7.506], [0.004, 2.452, 10.49], [2.779, 5.827, 8.383], [5.842, 5.8, 6.19], [6.678, 1.872, 8.272], [9.803, 2.257, 7.95], [6.895, 0.259, 5.947], [4.572, 8.995, 9.53], [5.495, 4.399, 18.134], [10.048, 4.014, 10.66], [10.271, 7.116, 8.162], [10.006, 3.238, 6.631], [0.951, 9.515, 11.475], [8.538, 4.175, 10.155], [5.298, 10.439, 5.949], [6.042, 4.905, 10.251], [7.07, 3.686, 10.604], [10.113, 4.796, 7.077], [2.876, 5.554, 6.783], [8.895, 7.682, 8.821], [6.856, 2.254, 9.83], [6.997, 3.298, 12.19], [5.682, 9.788, 10.462], [8.71, 8.058, 11.653], [8.766, 1.857, 13.43], [8.03, 8.326, 7.616], [4.283, 3.334, 12.912], [1.516, 6.285, 6.198], [1.67, 6.96, 10.739], [2.0, 10.294, 10.529], [4.183, 9.732, 8.115], [5.156, 8.75, 12.832], [0.881, 2.665, 5.982], [4.234, 6.1, 6.059], [9.222, 8.502, 10.164], [7.872, 6.725, 11.985], [2.769, 1.009, 11.258], [2.024, 5.605, 9.89], [3.01, 3.944, 6.59], [10.464, 6.344, 6.738], [6.355, 4.455, 5.375], [4.367, 0.51, 7.153], [5.693, 8.662, 15.569], [1.009, 0.324, 9.318], [6.251, 6.206, 9.262], [2.219, 2.569, 6.901], [7.271, 3.165, 5.789], [0.474, 1.838, 9.057], [5.182, 7.46, 9.457], [9.401, 7.14, 5.732], [5.075, 1.674, 8.055], [7.521, 7.302, 20.25], [9.214, 10.144, 23.427], [5.172, 5.865, 14.889], [0.392, 7.236, 20.156], [5.713, 8.68, 22.033], [9.293, 5.916, 19.779], [2.213, 0.903, 21.847], [2.214, 3.429, 22.035], [7.464, 0.938, 23.803], [9.46, 5.827, 16.463], [6.145, 9.734, 18.006], [2.043, 2.016, 17.987], [7.462, 7.562, 22.323], [3.962, 6.188, 23.794], [0.561, 1.562, 15.41], [3.75, 3.381, 18.439], [2.214, 10.146, 23.428], [3.965, 8.996, 23.854], [9.212, 0.898, 21.844], [5.755, 0.795, 19.639], [7.534, 2.16, 20.032], [7.498, 4.807, 16.542], [2.346, 7.795, 18.163], [8.794, 7.028, 18.016], [7.347, 3.514, 18.093], [3.964, 0.938, 23.798], [2.214, 8.679, 22.036], [7.485, 10.074, 20.142], [5.714, 6.155, 21.842], [0.549, 3.269, 18.687], [3.963, 2.313, 22.328], [9.213, 3.424, 22.038], [5.714, 4.897, 23.424], [7.46, 3.748, 23.853], [3.962, 7.564, 22.325], [9.739, 0.322, 16.628], [7.462, 8.996, 23.85], [4.248, 8.688, 18.471], [4.303, 2.201, 19.96], [0.465, 3.745, 23.853], [2.082, 4.625, 18.189], [5.714, 10.147, 23.427], [9.215, 8.675, 22.035], [0.461, 6.186, 23.803], [9.063, 0.87, 19.781], [3.994, 7.3, 20.087], [9.217, 6.148, 21.842], [2.12, 6.123, 19.703], [2.208, 6.152, 21.844], [3.964, 3.747, 23.853], [3.992, 0.646, 14.744], [7.671, 8.612, 18.762], [0.463, 7.558, 22.328], [3.832, 4.848, 19.94], [5.614, 5.817, 19.734], [3.752, 2.894, 16.311], [0.464, 8.995, 23.855], [7.463, 6.189, 23.794], [9.404, 1.906, 17.88], [2.213, 4.896, 23.426], [7.462, 2.311, 22.329], [7.96, 0.014, 15.936], [7.461, 4.813, 19.685], [0.464, 2.31, 22.327], [5.713, 3.43, 22.033], [1.09, 9.68, 16.53], [3.16, 5.636, 13.362], [9.343, 9.832, 18.379], [5.716, 0.904, 21.846], [9.214, 4.895, 23.427], [0.461, 0.936, 23.799], [8.386, 6.85, 15.084], [0.563, 6.994, 16.367], [9.941, 4.494, 14.88], [3.11, 9.125, 10.216], [9.516, 4.488, 18.064], [10.492, 2.869, 13.887], [3.977, 1.26, 12.813], [2.603, 1.066, 16.271], [10.157, 7.631, 12.46], [3.862, 10.337, 17.178], [2.286, 8.068, 13.106], [9.051, 5.845, 13.374], [6.52, 6.751, 16.131], [0.484, 4.734, 20.106], [5.865, 0.069, 16.097], [0.22, 2.015, 20.188], [5.854, 7.23, 18.17], [3.941, 7.456, 14.042], [4.968, 3.826, 14.922], [4.349, 9.922, 19.889], [6.4, 2.298, 14.645], [2.987, 7.937, 15.71], [6.179, 1.804, 17.759]]}, "structure_after_r2SCAN": {"cell_angstrom": [10.5, 10.5, 29.0], "elements": "O Si O O O O O O O O O O O Si Si Si O O Si Si O O O O Si Si O Si Si O Si O Si O O O O Si O Si Si O O O Si O O O O O Si O O O O O O O Si O Si O Si O O Si Si Si Si O O O O Hf O O O Hf O O O Hf O O Hf O O Hf Hf O O Hf O O O O Hf O O O O Hf Hf O Hf O Hf Hf O Hf O O O Hf O O Hf O O Hf O O O Hf Hf O Hf O O O O Hf Hf O O Hf O O O O O Hf O O O O O O Zr In Zr O O O In In O Zr O O Zr In O O O O", "tags": "1001100011101111001100100000111001101100011111010110100111100001110011001211212221112211222111111221212222212112122211212211211122122112211122211111111111111111111111", "positions_angstrom": [[7.847, 9.39, 12.11], [8.002, 7.991, 6.031], [7.133, 3.147, 7.402], [7.821, 6.61, 9.36], [0.6, 4.88, 9.695], [8.863, 3.274, 5.494], [6.727, 7.056, 5.644], [1.797, 2.548, 8.481], [10.078, 4.39, 12.151], [1.915, 3.296, 12.987], [2.936, 4.692, 10.861], [3.029, 1.208, 6.567], [6.286, 0.846, 12.474], [6.274, 9.745, 11.92], [7.291, 2.075, 13.14], [1.826, 8.229, 16.482], [7.755, 9.486, 5.369], [6.931, 1.698, 5.145], [3.07, 4.357, 12.464], [1.254, 8.022, 11.892], [6.109, 5.636, 7.777], [7.339, 0.576, 7.506], [0.013, 2.434, 10.465], [2.779, 5.827, 8.383], [5.842, 5.8, 6.19], [6.678, 1.872, 8.272], [9.803, 2.257, 7.95], [6.895, 0.259, 5.947], [4.619, 9.009, 9.52], [5.629, 4.538, 17.916], [10.079, 4.009, 10.577], [10.271, 7.116, 8.162], [10.006, 3.238, 6.631], [0.997, 9.554, 11.433], [8.575, 4.177, 10.053], [5.298, 10.439, 5.949], [6.068, 4.916, 10.24], [7.118, 3.712, 10.558], [10.113, 4.796, 7.077], [2.876, 5.554, 6.783], [8.895, 7.682, 8.821], [6.868, 2.266, 9.823], [7.11, 3.379, 12.152], [5.777, 9.839, 10.348], [8.744, 8.125, 11.634], [8.882, 1.879, 13.299], [8.03, 8.326, 7.616], [4.417, 3.436, 12.797], [1.516, 6.285, 6.198], [1.64, 6.982, 10.691], [2.05, 10.306, 10.475], [4.183, 9.732, 8.115], [5.184, 8.855, 12.678], [0.881, 2.665, 5.982], [4.234, 6.1, 6.059], [9.225, 8.544, 10.128], [7.879, 6.804, 11.93], [2.826, 1.055, 11.122], [2.04, 5.628, 9.87], [3.01, 3.944, 6.59], [10.464, 6.344, 6.738], [6.355, 4.455, 5.375], [4.367, 0.51, 7.153], [5.858, 8.824, 15.37], [1.036, 0.299, 9.258], [6.265, 6.216, 9.258], [2.219, 2.569, 6.901], [7.271, 3.165, 5.789], [0.482, 1.813, 9.04], [5.206, 7.467, 9.459], [9.401, 7.14, 5.732], [5.075, 1.674, 8.055], [7.682, 7.471, 20.018], [9.37, 10.317, 23.196], [5.347, 5.993, 14.664], [0.523, 7.396, 19.914], [5.87, 8.854, 21.802], [9.435, 6.076, 19.571], [2.37, 1.077, 21.616], [2.371, 3.602, 21.804], [7.62, 1.111, 23.571], [9.602, 5.965, 16.281], [6.272, 9.875, 17.814], [2.181, 2.175, 17.78], [7.619, 7.735, 22.092], [4.118, 6.362, 23.563], [0.7, 1.663, 15.245], [3.88, 3.536, 18.24], [2.37, 10.319, 23.197], [4.121, 9.169, 23.623], [9.368, 1.071, 21.613], [5.898, 0.934, 19.433], [7.701, 2.323, 19.796], [7.61, 4.93, 16.298], [2.458, 7.942, 17.989], [8.924, 7.177, 17.784], [7.482, 3.66, 17.899], [4.12, 1.111, 23.567], [2.37, 8.852, 21.805], [7.643, 10.234, 19.921], [5.871, 6.328, 21.61], [0.682, 3.424, 18.468], [4.12, 2.486, 22.096], [9.37, 3.597, 21.807], [5.87, 5.071, 23.192], [7.617, 3.921, 23.622], [4.118, 7.738, 22.094], [9.877, 0.43, 16.438], [7.619, 9.169, 23.619], [4.38, 8.831, 18.268], [4.459, 2.352, 19.735], [0.621, 3.918, 23.622], [2.214, 4.788, 17.973], [5.871, 10.32, 23.196], [9.372, 8.848, 21.804], [0.617, 6.359, 23.572], [9.225, 1.023, 19.565], [4.143, 7.447, 19.863], [9.373, 6.321, 21.611], [2.259, 6.28, 19.489], [2.364, 6.326, 21.613], [4.121, 3.921, 23.622], [4.104, 0.752, 14.578], [7.82, 8.78, 18.544], [0.62, 7.732, 22.097], [3.97, 4.994, 19.728], [5.745, 5.965, 19.52], [3.908, 3.02, 16.129], [0.621, 9.168, 23.624], [7.619, 6.362, 23.563], [9.56, 2.037, 17.654], [2.37, 5.07, 23.195], [7.619, 2.484, 22.097], [8.104, 0.141, 15.758], [7.591, 4.981, 19.459], [0.62, 2.483, 22.096], [5.87, 3.603, 21.802], [1.243, 9.784, 16.314], [3.214, 5.693, 13.31], [9.516, 9.962, 18.183], [5.873, 1.077, 21.615], [9.37, 5.069, 23.196], [0.618, 1.109, 23.568], [8.53, 6.992, 14.911], [0.725, 7.103, 16.15], [10.063, 4.553, 14.749], [3.168, 9.125, 10.227], [9.623, 4.622, 17.854], [10.601, 2.928, 13.759], [4.034, 1.383, 12.672], [2.728, 1.191, 16.094], [10.183, 7.686, 12.416], [3.998, 10.487, 16.995], [2.326, 8.098, 13.05], [9.077, 5.856, 13.26], [6.662, 6.912, 15.938], [0.62, 4.89, 19.881], [5.998, 0.232, 15.914], [0.371, 2.179, 19.96], [5.988, 7.37, 17.953], [4.05, 7.535, 13.906], [5.168, 3.954, 14.807], [4.5, 10.063, 19.686], [6.521, 2.328, 14.547], [3.182, 8.041, 15.599], [6.338, 1.932, 17.548]]}, "run_times": ["melt and quench of 2 cells with the learned potential PET-MAD, 64 runs (166 atoms): 2,356 to 4,833 s each on 4 vCPUs (AMD EPYC, Intel Xeon).", "r²SCAN relaxation, 128 runs (166 atoms): 92 to 1,070 s each on 16 vCPUs (AMD EPYC, Intel Xeon).", "HSE06 single point, 4 runs (166 atoms): 469 to 972 s each on 16 vCPUs (AMD EPYC, Intel Xeon)."]}